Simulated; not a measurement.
{"formula": "Sr2TaWO6", "space_group": "Fm-3m", "property": "altermagnetism and spin splitting", "method": {"name": "r²SCAN+U (U = 3 eV on W)", "program": "dft", "known_error": "Its classing of a given order agreed with a second analysis for all 137 antiferromagnets in our tests, so it is as sure as the calculated order and structure."}, "notes": ["The values leave out spin–orbit coupling.", "The remaining notes are on the crystal's structure and ground state.", "The gap in r²SCAN+U may be too narrow, but a U on Mo or W can also open a gap in a crystal that is really a metal.", "The magnetic orders were compared without spin–orbit coupling, which is strong on W, and can change which is lowest.", "r²SCAN+U can choose the wrong magnetic order, or give one to a crystal that really has none."], "caution": "The crystal's structure or ground state is in some doubt; see the notes after the results.", "structure": {"cell": {"a": 8.1}, "sites": [["Sr", "8c", 0.25, 0.25, 0.25], ["W", "4a", 0, 0, 0], ["Ta", "4b", 0.5, 0.5, 0.5], ["O", "24e", 0.2564, 0, 0]], "relaxed_in": "r²SCAN+U (U = 3 eV on W)", "starting_structure": "a guess, made by putting other elements into a known structure and scaling its cell"}, "values": {"is_altermagnet": false, "largest_spin_moment_within_a_sphere_μB": 1.32}, "ground_state": {"method": "r²SCAN+U", "program": "dft", "energy_above_hull_meV_per_atom": 74, "magnetic_order": "antiferromagnetic"}, "notes_on_the_results": {"notes": ["In the calculated order, spins are opposed in 2/3 of the W–W pairs at 5.73 Å and in none at 8.10 Å. The real crystal's pattern can be another.", "It isn't an altermagnet, since a translation takes one spin's atoms to the other's, which makes the two spins' bands the same at every k-point. None of the orders that were searched is one.", "The remaining notes are on the crystal's structure and ground state.", "The lowest calculated mixture of competing phases rests on the fitted energy of W, with which that metal's compounds are usually off by 0.1 eV for each of its atoms, and seldom by over 0.3. Alloys and other metal-rich compounds of W are left out in r²SCAN+U, and one of them might lower the mixture."]}}